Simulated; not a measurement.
{"material": "amorphous Zn₄₃In₃₀Ga₂₇ oxide", "nominal_atomic_percent": {"Ga": 11.82, "In": 13.13, "O": 56.24, "Zn": 18.82}, "how_its_cells_were_made": "The learned potential PET-MAD-S 1.6 cooled 6 melts of about 101 atoms (starting temperature 3200 to 3600 K) at 70 to 210 K/ps, with its pressure corrected to DFT's, to 45% of their starting temperature, and then to 300 K in a few ps. VASP, in r²SCAN+rVV10 without spin, then relaxed each glass's atoms and volume at 0 K. Springs kept the hot anions from pairing. So fast a quench leaves more disorder than a real glass has, and the composition may really crystallise or unmix.", "cell": "Number 2 of 6. One cell's values scatter about the glass's.", "atoms_in_the_cell": {"Ga": 12, "In": 12, "O": 55, "Zn": 19}, "structure": {"method": "A learned potential's quench, last relaxed in r²SCAN+rVV10 by our DFT code.", "cubic_cell_side_angstrom": 10.69, "positions_angstrom": {"Ga": [[5.64, 9.34, 3.39], [5.19, 0.85, 5.68], [4.75, 10.19, 0.89], [8.42, 8.47, 4.15], [4.68, 8.1, 9.4], [2.19, 1.78, 0.2], [5.77, 2.87, 10.6], [0.85, 5.37, 7.9], [8.87, 5.88, 6.31], [8.71, 4.39, 9.28], [7.57, 9.38, 9.49], [7.69, 0.71, 1.31]], "In": [[8.32, 10.66, 6.23], [1.4, 9.61, 9.45], [2.73, 7.5, 1.13], [6.17, 5.75, 8.58], [0.16, 9.73, 1.86], [9.78, 1.5, 9.69], [6.27, 6.23, 3.79], [9.96, 2.72, 6.63], [3.13, 7.32, 4.23], [2.17, 1.89, 7.53], [2.8, 4.29, 2.32], [4.57, 3.9, 5.51]], "O": [[8.2, 7.85, 10.3], [6.95, 4.37, 10.0], [6.85, 1.7, 5.91], [6.92, 2.37, 1.23], [4.08, 2.13, 6.49], [9.57, 8.24, 2.71], [0.1, 1.24, 7.91], [9.81, 9.24, 5.35], [1.71, 8.02, 2.92], [4.96, 6.47, 10.17], [8.23, 0.23, 10.22], [0.78, 0.52, 0.02], [6.27, 10.46, 1.91], [8.16, 5.76, 7.99], [6.21, 4.22, 4.33], [2.05, 5.53, 0.71], [9.01, 3.05, 3.01], [4.35, 3.9, 0.56], [5.13, 7.47, 7.71], [5.57, 4.34, 7.28], [3.04, 3.13, 4.06], [3.31, 5.6, 5.51], [4.53, 0.16, 4.12], [2.49, 5.83, 8.47], [9.73, 5.6, 1.72], [5.75, 1.85, 9.11], [9.32, 0.46, 2.04], [3.12, 8.61, 10.1], [2.25, 2.89, 9.41], [7.05, 5.54, 1.91], [4.06, 6.03, 2.65], [5.08, 7.89, 4.7], [2.79, 0.03, 8.36], [3.81, 0.96, 0.4], [0.04, 8.59, 8.35], [9.5, 3.31, 0.01], [10.4, 5.41, 9.38], [7.95, 6.9, 5.12], [9.49, 1.33, 5.22], [2.32, 8.16, 6.09], [8.56, 2.87, 8.16], [1.92, 0.63, 5.73], [1.07, 5.19, 3.58], [7.57, 9.39, 7.66], [1.35, 2.9, 1.48], [9.1, 4.25, 5.42], [4.23, 8.84, 2.01], [1.11, 0.49, 3.1], [4.93, 10.18, 6.9], [6.98, 8.02, 2.86], [10.68, 6.28, 6.53], [1.12, 3.75, 6.85], [7.09, 9.69, 4.82], [0.64, 8.32, 0.4], [5.67, 9.58, 9.91]], "Zn": [[7.71, 2.95, 4.5], [5.36, 5.54, 1.1], [0.23, 6.82, 2.64], [8.16, 7.17, 1.45], [0.29, 0.07, 4.85], [6.07, 8.64, 6.36], [9.92, 4.61, 3.57], [0.29, 4.59, 0.54], [4.68, 0.37, 8.73], [3.0, 9.89, 6.51], [10.53, 1.94, 2.46], [3.08, 4.64, 9.88], [2.8, 1.14, 3.97], [6.6, 2.74, 7.64], [1.75, 4.41, 5.16], [0.33, 8.21, 6.49], [3.38, 6.76, 7.08], [8.1, 3.95, 1.48], [10.03, 7.41, 9.74]]}}, "density": {"method": "The volume that VASP's r²SCAN+rVV10 gave after the learned potential's quench.", "known_error": "It was 4% from the measured density (root mean square) in 45 oxide glasses and dense films.", "g_per_cm3": 5.89}, "thermal_conductivity": {"method": "Calculated by the harmonic theory of Allen and Feldman, in r²SCAN+rVV10 without spin, by our plane-wave PAW DFT code. That relaxed the cell's atoms again at its volume, to 0.003 eV/Å, and found its force constants by perturbation theory, at 500 eV and Γ. They were interpolated to 4×4×4 wavevectors, with the long-ranged forces of the Born charges. A mode's diffusivity sums its couplings to the others by the heat flux, and we gave that sum's delta function a Gaussian's standard deviation of 1 meV, which is four spacings of the lower half of the modes. The modes have Bose–Einstein statistics, and the structure is frozen at every temperature. Anharmonicity, the long free paths of sound waves, any electrons' heat and a film's interfaces are left out.", "known_error": "It usually reads low, and it failed its check on films. For about 55 bulk oxide glasses at room temperature, it gave a median 0.8 of the measured value, and 0.65 to 1.1 for eight in ten. About a quarter of those were measured as diffusivities, which we multiplied by our own heat capacities. For 19 oxide and nitride films the median was 0.8 too, but that range was 0.5 to 1.6, and it predicted the changes between one laboratory's films no better than assuming none. In–Zn and In–Ga–Zn oxides read 0.45 to 0.75, and no oxide of Hf or Zr could be checked. Other temperatures are nearly unchecked, and the cold values can be much lower still, as Si₃N₄'s was at 100 K.", "at_300_k_w_per_m_k": 0.781, "along_x_y_and_z_at_300_k_w_per_m_k": [0.794, 0.793, 0.756], "by_temperature_w_per_m_k": {"100 K": 0.459, "150 K": 0.592, "200 K": 0.68, "250 K": 0.74, "300 K": 0.781, "400 K": 0.83, "500 K": 0.856, "600 K": 0.872}}, "dielectric_response": {"method": "Perturbation theory in r²SCAN+rVV10 by our DFT code, on a shifted 2×2×2 mesh, with the ions' part from the harmonic modes at Γ. One soft mode can dominate that part in a cell.", "known_error": "These weren't themselves checked against measurements. In 356 oxide cells both constants were a median 2% above those of a method in VASP, whose static constant erred by about 25% against measured oxides. That one was 1.6 to 1.8 times too high for five of nine films with much La or Zr, and only 0.4 to 0.6 of the four highest measured constants, those of Nb₂O₅, SrTa₂O₆, LaLuO₃ and a bismuth borate.", "electronic_dielectric_constant": 4.12, "static_dielectric_constant": 13.7, "mean_born_charges_e": {"Ga": 2.92, "In": 3.16, "O": -2.06, "Zn": 2.14}}, "notes_on_the_results": {"remarks": ["1 of the 6 melts showed Bragg peaks at first, and ended amorphous only when cooled again, faster."]}, "run_times": ["r²SCAN+rVV10 relaxation, perturbation theory with a field and Allen–Feldman sums in our DFT code (98 atoms): 553 s on 16 vCPUs (AMD EPYC)."]}